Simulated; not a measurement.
{"formula": "La4Ni2Ru", "space_group": "I-42d", "property": "electric field gradients and quadrupole couplings", "method": {"name": "r²SCAN", "program": "our DFT code", "known_error": "In our tests on 74 crystals, 83 quadrupole couplings of various elements lay typically 10% from the measured ones, and within 25% four times in five, though small ones can be far off."}, "notes": ["The gradients are for atoms at rest. Vzz is the tensor's principal value of largest size. A coupling is the size of eQVzz/h, for the isotope's tabulated quadrupole moment Q (Stone, IAEA, INDC(NDS)-0833, 2021).", "The gradient at Ni is less sure than the known error says. In our repeats of gradients over 0.3 × 10²¹ V/m² that passed our other checks, our DFT code's and VASP's sizes differed by over a quarter at 17 of 48 sites of Ni and 12 of 44 of Ir, against 4% of all others."], "caution": "Some of these results are doubtful; see the notes after them.", "values": {"sites": {"La": {"Vzz_1e21_V_per_m2": 5.9, "asymmetry": 0.88, "Vzz_axis": "at 28° to its shortest bond (to Ru)", "isotope": "139La", "quadrupole_coupling_size_MHz": 29.4, "highest_NQR_line_MHz": 5.78}, "Ni": {"Vzz_1e21_V_per_m2": -7.21, "asymmetry": 0.16, "isotope": "61Ni", "quadrupole_coupling_size_MHz": 28.2, "highest_NQR_line_MHz": 14.2}, "Ru": {"Vzz_1e21_V_per_m2": -13.0, "asymmetry": 0.0, "isotope": "101Ru", "quadrupole_coupling_size_MHz": 145, "highest_NQR_line_MHz": 43.4}}}, "structure": {"cell": {"a": 8.851, "c": 9.008}, "sites": [["La", "16e", 0.0486, 0.1997, 0.3187], ["Ni", "8d", 0.3889, 0.25, 0.125], ["Ru", "4a", 0, 0, 0]], "relaxed_in": "r²SCAN", "starting_structure": "a calculated one from the Alexandria database"}, "ground_state": {"method": "r²SCAN", "program": "our DFT code", "energy_above_hull_meV_per_atom": 43, "magnetic_order": "none"}, "notes_on_the_results": {"notes": ["At Ni and Ru, a coarser mesh of k-points may change the gradient by up to a quarter, or by 0.04 × 10²¹ V/m² where it is small.", "Where the asymmetry is near 1, Vzz's sign and axis say little."]}, "run_times": {"this_property": ["Our DFT code, r²SCAN single point with electric field gradients (14 atoms, 500 k-points): 26 s on 16 vCPUs (AMD EPYC).", "Our DFT code, r²SCAN single point with electric field gradients (14 atoms, 256 k-points): 58 s on 4 vCPUs (AMD EPYC).", "Together these used 11 vCPU-minutes."]}}